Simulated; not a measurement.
{"formula": "LiMoSiO4", "space_group": "Cmcm", "property": "band gap", "method": {"name": "HSE06, without phonons or spin–orbit coupling", "program": "dft", "known_error": "In our one test on a magnet of a 4d or 5d metal HSE06's gap was about 2 eV wider than the measured one, and in 44 magnetic insulators of 3d metals it missed by 0.7 eV on average."}, "notes": ["Whether the gap is direct is judged in the zone of the magnetic cell, which is twice as large as the crystal's primitive cell and folds its bands.", "Excitations within a partly filled d shell can absorb light far below this gap.", "An atomic sphere holds only a third to three quarters of a 4d or 5d ion's spin.", "The remaining notes are on the crystal's structure and ground state.", "The gap in r²SCAN+U may be too narrow, but a U on Mo or W can also open a gap in a crystal that is really a metal.", "r²SCAN+U can choose the wrong magnetic order, or give one to a crystal that really has none."], "caution": "Some of these results are doubtful; see the notes after them.", "structure": {"cell": {"a": 5.612, "b": 8.491, "c": 6.161}, "sites": [["Li", "4c", 0, 0.3372, 0.25], ["Mo", "4a", 0, 0, 0], ["Si", "4c", 0, 0.6502, 0.25], ["O", "8f", 0, 0.2464, 0.5326], ["O", "8g", 0.2309, 0.5258, 0.25]], "relaxed_in": "r²SCAN+U (U = 2.7 eV on Mo)", "starting_structure": "a calculated one from the Alexandria database"}, "values": {"band_gap_eV": 3.28, "gap_type": "indirect", "least_direct_gap_eV": 3.37, "sizes_of_the_largest_moments_within_atomic_spheres_μB": {"Mo": 1.69}}, "ground_state": {"method": "r²SCAN+U", "program": "dft", "energy_above_hull_meV_per_atom": 0, "band_gap_eV": 3.69, "magnetic_order": "antiferromagnetic"}, "notes_on_the_results": {"notes": ["HSE06 can hold up moments and open a false gap in a compound of a 4d or 5d metal that is really a metal, as many ruthenates and molybdates are.", "The remaining notes are on the crystal's structure and ground state.", "A U works against bonds between atoms of Mo or W, and favours moments in their place. In this crystal, atoms of Mo or W have moments, and their polyhedra share edges or faces. Not all such neighbours really bond. But if these do, their moments, their couplings and the gap may be false, and a form with shorter bonds may be more stable. An oxide may also seem much more stable than it is: of 36 with such moments, the U lowered the energy above the hull in 28, and by over 100 meV per atom in 11."]}, "run_times": {"this_property": ["HSE06 single point with band energies (28 atoms, 24 k-points, bands at 5 k-points, spin-polarised): 20 s on 16 vCPUs (AMD EPYC).", "PBEsol+U single point (28 atoms, 12 k-points, spin-polarised): 11 s on 4 vCPUs (Intel Xeon).", "HSE06 single point (28 atoms, 24 k-points, spin-polarised): 79 s on 16 vCPUs (Intel Xeon).", "Together these used 27 vCPU-minutes."]}}